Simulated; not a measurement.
{"formula": "Bi3SbSe6", "space_group": "P2_1/m", "property": "one free layer's structure and bands, and the energy to peel it off the crystal", "method": {"name": "r²SCAN+rVV10, with HSE06 for the gap that is marked so", "program": "dft", "known_error": "In our tests its exfoliation energies lay within the wide scatter of measurements for three crystals and 35% under the one measurement for a fourth, the gaps of 11 monolayers were on average a fifth narrower than tunnelling spectra give on a substrate (which itself narrows them), and the ionisation energies of three dichalcogenides were within 0.15 eV of the usual values on a substrate, so that with the narrow gaps their affinities came out 0.4 to 0.6 eV too large, while wide-gap BN's ionisation energy was 1.5 eV too small. Those tests were all without HSE06."}, "notes": ["X lies along the layer's a, and Y along its b.", "The layer's other figures leave out spin–orbit coupling.", "The layer was relaxed with about 14 Å of vacuum between its images, keeping its symmetry, and wasn't tested for distortions or unstable vibrations. Its cell is converged to about 0.3% by its stress, with any steps made between relaxations in fixed cells.", "The space group and the ground state are the bulk crystal's, as are the sizes of the errors in the later notes, though their warnings about the method hold for the layer too.", "The remaining notes are on the crystal's structure and ground state.", "The ground state's band edges weren't searched for again with spin–orbit coupling, so its gap with that may be too wide. The ground state's two gaps alone don't show whether spin–orbit coupling has inverted the bands.", "Without spin–orbit coupling, the gap in r²SCAN+rVV10 of a compound of Pb, Bi or Po can be far wider than the real one, as it is in PbTe and Bi₂Te₃.", "With spin–orbit coupling a gap in r²SCAN+rVV10 is usually too narrow, unless the bands are inverted, so it needn't be nearer the real one than the gap without."], "caution": "Some of these results are doubtful; see the notes after them.", "structure": {"free_layer": {"layer_group_in_its_standard_setting": "p2_1/m11", "cell": {"a": 4.045, "b": 12.512, "gamma": 90.0}, "columns": ["element", "x", "y", "height_Å"], "atoms": [["Bi", 0.25, 0.5927, -5.168], ["Bi", 0.75, 0.5057, -1.739], ["Bi", 0.25, 0.1063, -1.222], ["Bi", 0.75, 0.8937, 1.222], ["Bi", 0.25, 0.4943, 1.739], ["Bi", 0.75, 0.4073, 5.168], ["Sb", 0.75, 0.8838, -3.533], ["Sb", 0.25, 0.1162, 3.533], ["Se", 0.25, 0.8749, -5.309], ["Se", 0.75, 0.4453, -4.875], ["Se", 0.75, 0.0925, -3.328], ["Se", 0.25, 0.6584, -2.645], ["Se", 0.25, 0.8913, -0.968], ["Se", 0.25, 0.3669, -0.545], ["Se", 0.75, 0.6331, 0.545], ["Se", 0.75, 0.1087, 0.968], ["Se", 0.75, 0.3416, 2.645], ["Se", 0.25, 0.9074, 3.328], ["Se", 0.25, 0.5547, 4.875], ["Se", 0.75, 0.1252, 5.309]], "relaxed_in": "r²SCAN+rVV10"}, "bulk_crystal": {"cell": {"a": 12.197, "b": 4.093, "c": 12.313, "beta": 107.94}, "sites": [["Bi", "2e", 0.0451, 0.25, 0.3364], ["Bi", "2e", 0.4246, 0.25, 0.8526], ["Bi", "2e", 0.6528, 0.25, 0.5692], ["Sb", "2e", 0.8157, 0.25, 0.0231], ["Se", "2e", 0.0349, 0.25, 0.8861], ["Se", "2e", 0.2344, 0.25, 0.2616], ["Se", "2e", 0.3906, 0.25, 0.0688], ["Se", "2e", 0.431, 0.25, 0.608], ["Se", "2e", 0.752, 0.25, 0.2088], ["Se", "2e", 0.8702, 0.25, 0.5069]], "relaxed_in": "r²SCAN+rVV10", "starting_structure": "a calculated one from the Alexandria database"}}, "values": {"exfoliation_energy_meV_per_Å2": 45.0, "exfoliation_energy_meV_per_atom": 113, "exfoliation_energy_without_relaxing_the_layer_meV_per_Å2": 61.5, "layer_band_gap_eV": 1.17, "layer_gap_is_direct": false, "layer_least_direct_gap_eV": 1.27, "layer_valence_top_at": "a point 0.2 of the way from Γ to X", "layer_conduction_bottom_at": "a point 0.7 of the way from Γ to Y", "layer_band_gap_hse06_eV": 1.49, "layer_band_gap_with_spin_orbit_eV": 0.76, "layer_ionisation_energy_eV": 5.29, "layer_electron_affinity_eV": 4.12, "layer_magnetic_order": "none", "layer_thickness_between_outermost_nuclei_Å": 10.62, "layer_strain_when_freed_percent": {"least": -1.2, "greatest": 1.6}, "layer_spacing_in_the_crystal_Å": 11.6, "shortest_contact_between_layers_Å": 3.32}, "ground_state": {"method": "r²SCAN+rVV10", "program": "dft", "energy_above_hull_meV_per_atom": 24, "magnetic_order": "none"}, "notes_on_the_results": {"notes": ["The layer changes its shape when it's freed, with atoms moving by up to 1.2 Å.", "Where the edges lie is less sure than the gap, since other valleys may come close.", "In HSE06, by the DFT code, at the same positions and without spin–orbit coupling, the layer's gap is 1.49 eV, direct or nearly so. The crystal's gap in HSE06 is 1.15 eV.", "In the DFT code's r²SCAN+rVV10, the layer's gap is 0.76 eV with spin–orbit coupling and 1.17 eV without. The edges weren't searched for, so the gap with it may be narrower.", "The shortest contact between the crystal's layers is Bi–Se, which may be partly a chemical bond, unlike those in the van der Waals crystals of our tests.", "The longer bonds between the layers would make the crystal count as three-dimensional if all were about 0.1 Å shorter, so calling it layered says little about how firmly the layers hold."]}, "run_times": {"this_property": ["r²SCAN+rVV10 single point, 13 runs (20 atoms): from 14 s (24 k-points, cell with vacuum) to 44 s (96 k-points) on 16 vCPUs, summing to 4.8 min.", "r²SCAN+rVV10 single point, 2 runs (20 atoms, cell with vacuum): 23 s (8 k-points) and 38 s (12 k-points) on 4 vCPUs (AMD EPYC).", "r²SCAN+rVV10 relaxation in a fixed cell, 5 runs (20 atoms, 24 k-points, cell with vacuum): from 23 s (6 steps) to 52 s (13 steps) on 16 vCPUs (AMD EPYC), summing to 2.6 min.", "r²SCAN+rVV10 single point with band energies, 6 runs (20 atoms, cell with vacuum): from 16 s (12 k-points, bands at 15 k-points) to 29 s (10 k-points, bands at 31 k-points) on 16 vCPUs (AMD EPYC), summing to 2.3 min.", "HSE06 single point with band energies, 2 runs (20 atoms): 53 s (36 k-points, bands at 6 k-points) and 54 s (6 k-points, bands at 4 k-points, cell with vacuum) on 32 vCPUs (AMD EPYC).", "r²SCAN+rVV10+SOC single point with band energies (20 atoms, 8 k-points, bands at 15 k-points, cell with vacuum): 84 s on 16 vCPUs (AMD EPYC).", "Together these used 4.0 vCPU-hours."]}}